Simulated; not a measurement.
{"formula": "La3AuZn", "space_group": "Cmcm", "property": "Bader charges", "method": {"name": "r²SCAN, with Bader's analysis of the density", "program": "our DFT code", "known_error": "In our tests on over 100 crystals, our DFT code's and VASP's mean charges of an element differed by 0.01 e in the median, and by about 0.3 e at most, in perchlorates, where our DFT code's match a calculation with all the electrons."}, "notes": ["Sites are numbered by element in the order of the structure's list, and are given only where an element's atoms differ by 0.05 e or more.", "A Bader charge is not an oxidation state: in a salt it's usually smaller, and in an alloy it also counts how the atoms share the space.", "Our own script averages the atoms' charges, and gives any maximum of the density on a bond between two like atoms of a non-metal or metalloid to those atoms.", "Electrons between the atoms, as in an electride, count as an atom's unless the density has a maximum there.", "The values leave out spin–orbit coupling.", "The remaining notes are on the crystal's structure and ground state.", "r²SCAN can give a metal moments that are too large, or that the real one lacks, and can choose the wrong order."], "values": {"mean_charges_e": {"La": 0.97, "Au": -1.76, "Zn": -1.15}, "charges_of_unlike_sites_e": {"La1": 0.76, "La2": 1.34, "La3": 0.8}, "mean_basin_volumes_Å3": {"La": 28.2, "Au": 33.6, "Zn": 27.6}}, "structure": {"cell": {"a": 5.388, "b": 20.081, "c": 5.394}, "sites": [["La", "4c", 0, 0.0673, 0.25], ["La", "4c", 0, 0.2484, 0.25], ["La", "4c", 0, 0.4298, 0.25], ["Au", "4c", 0, 0.6567, 0.25], ["Zn", "4c", 0, 0.8458, 0.25]], "relaxed_in": "r²SCAN", "starting_structure": "a calculated one from the Alexandria database"}, "ground_state": {"method": "r²SCAN", "program": "our DFT code", "energy_above_hull_meV_per_atom": 49, "magnetic_order": "antiferromagnetic"}, "run_times": {"this_property": ["Our DFT code, r²SCAN single point with Bader charges (20 atoms, 160 k-points, spin-polarised): 92 s on 16 vCPUs (AMD EPYC)."]}}